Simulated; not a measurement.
{"formula": "Li3TaO4", "space_group": "I4/mmm", "property": "orbital make-up of the electronic states", "method": {"name": "r²SCAN, with Löwdin's projections of the states", "program": "our DFT code", "known_error": "In our tests on 61 crystals, our DFT code and VASP agreed within 0.05 eV on a centre and 1 point on a share nine times in ten, but another choice of orbitals often changes a share by 10 to 60% of itself, and typically moves a centre by 0.1 eV, or by 0.3 for an early metal's d and 0.7 for a metal's p."}, "notes": ["Our DFT code projects the states on free atoms' orbitals, made orthogonal by Löwdin's method, and our own script averages over energy, so counts and shares are approximate.", "A shell's centre is the mean energy of the middle 80% of its filled states, over all its element's atoms, and its marks are the means around their 10% and 90% points. Its count includes its share of the bonds, so a formally empty shell has one too.", "What a shell has below the lowest energy that is counted, as in the 2s bands of N, O and F, is left out, so its count can be short.", "Energies are from the valence-band top, and states are counted down to −12 eV. A shell may have gaps between its marks, so its centre is a mean and needn't be a level. Weight in a distant band can pull a mark far out, and the centre too.", "The shares of the highest filled and the lowest empty state are means over any states that are degenerate with them. Those within 0.3 eV can differ, since a flatter band nearby can outweigh that state.", "The rest of the states lies in shells that aren't named, such as most elements' outer s, or in no orbital, as between the atoms. Most metals' empty p shells aren't projected on, so their neighbours' counts and shares take in part of that weight.", "These states are calculated without spin–orbit coupling, which would split Ta 5d.", "The remaining notes are on the crystal's structure and ground state.", "The gap in r²SCAN is typically 20 to 30% too narrow, by our tests."], "caution": "The crystal's structure or ground state is in some doubt; see the notes after the results.", "values": {"filled_shells": {"Ta 5d": {"electrons_per_atom": 2.4, "centre_eV": -3.97, "lower_mark_eV": -5.5, "upper_mark_eV": -2.0}, "O 2p": {"electrons_per_atom": 5.1, "centre_eV": -2.37, "lower_mark_eV": -4.7, "upper_mark_eV": -0.4}}, "shares_within_0.3_eV_of_the_valence_band_top_percent": {"O 2p": 97, "Ta 5d": 1, "the rest": 2}, "shares_within_0.3_eV_of_the_conduction_band_bottom_percent": {"Ta 5d": 97, "O 2p": 3, "the rest": 1}, "shares_of_the_highest_filled_state_percent": {"O 2p": 98, "Ta 5d": 1, "the rest": 2}, "shares_of_the_lowest_empty_state_percent": {"Ta 5d": 100}}, "structure": {"cell": {"a": 4.089, "c": 8.518}, "sites": [["Li", "2a", 0, 0, 0], ["Li", "4d", 0, 0.5, 0.25], ["Ta", "2b", 0, 0, 0.5], ["O", "4c", 0, 0.5, 0], ["O", "4e", 0, 0, 0.2749]], "relaxed_in": "r²SCAN", "starting_structure": "a calculated one from the Materials Project"}, "ground_state": {"method": "r²SCAN", "program": "our DFT code", "energy_above_hull_meV_per_atom": 60, "magnetic_order": "none"}, "notes_on_the_results": {"notes": ["The remaining notes are on the crystal's structure and ground state.", "The crystal lies 60 meV per atom above another structure of this formula, a measured one (COD 2202041) in space group C2/c."]}, "run_times": {"this_property": ["Our DFT code, r²SCAN single point with density of states (8 atoms, 7×7×7 k-mesh, 15×15×15 k-mesh for the density of states): 15 s on 4 vCPUs (AMD EPYC)."]}}